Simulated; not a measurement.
{"formula": "LaCuGe2", "space_group": "Cmcm", "property": "surface energy and work function", "of": {"face": "(1 3 1)", "termination": "Cu, with Ge at 0.42 Å beneath it as cut"}, "method": {"name": "r²SCAN on a slab", "program": "dft", "known_error": "In our r²SCAN tests, work functions were 0.2 eV too low on average and up to 0.7 (37 faces of 16 crystals), and five elements' mean surface energies within 21% of measurement; compounds' are untested."}, "notes": ["The surface stress is rough: in our test on one face of a metal, it went from 0.8 to 1.9 N/m with the mesh and the thickness.", "The cut breaks 16.8 La–Ge (3.24 to 3.34 Å), 6.7 Cu–Ge (2.47 to 2.51 Å), 6.7 La–Cu (3.31 Å) and 1.7 Ge–Ge (2.53 Å) bonds per nm², for the two new faces together.", "The slab is bare and stoichiometric. A learned potential (PET-OMat) chose its cut and starting positions, from which r²SCAN relaxed it. A reconstruction may have been missed, and no other thickness was tried."], "values": {"surface_energy_J_per_m2": 0.91, "work_function_eV": 3.79, "tensile_surface_stress_averaged_over_directions_N_per_m": 1.6, "outer_atoms_move_out_from_slab_middle_A": {"Cu": -0.46}}, "structure": {"cell": {"a": 4.398, "b": 17.166, "c": 4.267}, "sites": [["La", "4c", 0, 0.1068, 0.25], ["Cu", "4c", 0, 0.3211, 0.25], ["Ge", "4c", 0, 0.4603, 0.25], ["Ge", "4c", 0, 0.751, 0.25]], "relaxed_in": "r²SCAN", "starting_structure": "a calculated one from the Materials Project", "slab": {"atoms": 32, "thickness_A": 10.8, "surface_cell": {"a": 6.13, "b": 9.83, "gamma": 81.9}}}, "ground_state": {"method": "r²SCAN", "program": "dft", "energy_above_hull_meV_per_atom": 0, "magnetic_order": "none"}, "run_times": {"this_property": ["The learned potential PET-OMat, first guess at the structure, which DFT may not use (8 atoms): 13 s on 4 vCPUs (Intel Xeon).", "The learned potential PET-OMat, screening and relaxations of candidate slabs, 3 runs (at most 112 atoms): from 22 s (1 face) to 2.1 min (13 faces) on 16 vCPUs (AMD EPYC), summing to 3.1 min.", "r²SCAN relaxation in a fixed cell, 3 runs (cell with vacuum): from 4.1 min (24 atoms, 45 k-points, 4 steps) to 9.9 min (32 atoms, 24 k-points, 6 steps) on 16 vCPUs, summing to 19 min.", "r²SCAN single point, 6 runs: from 34 s (8 atoms, 1,352 k-points) to 2.7 min (32 atoms, 54 k-points, cell with vacuum) on 16 vCPUs, summing to 9.1 min.", "Together these used 8.2 vCPU-hours.", "These runs were for 3 cuts of its faces together."]}}